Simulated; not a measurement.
{"formula": "Sc6RhAl2", "space_group": "P-62m", "property": "relaxed structure and formation energy", "method": {"name": "r²SCAN", "program": "dft", "known_error": "On alloys and other crystals with few anions or none in our tests, it missed measured formation enthalpies by 0.05 eV per atom and volumes by 1.5% on average. Its competing phases and elements may have used any of our builds. Put on one zero, their energies agreed within 0.13 meV per atom in nine of ten, but about one magnetic run in fifty ended in another state."}, "notes": ["A learned potential took the relaxation's first steps, and DFT finished it. No distortion of lower symmetry was looked for, except any that an order of spins or orbitals brings, so the crystal may be unstable against one.", "The hull is built from a list of measured and predicted phases of these elements, in the same method. Most of those were relaxed by a learned potential and then loosely by DFT, which in a few left the potential's cell as it was.", "In our tests the cohesive energies of 22 transition metals missed by 0.4 eV per atom on average, and a compound carries its elements' errors in proportion.", "The states at the Fermi level are averaged over about 0.1 eV.", "A label such as Sc1 counts that element's sites, in the structure's order.", "The formation energy is relative to hcp Sc (ferromagnetic in r²SCAN, unlike the real metal; the moments lower that metal by about 40 meV per Sc atom), fcc Rh and fcc Al.", "Our list of phases has no other structure of this formula, so none was compared.", "r²SCAN can give a metal moments that are too large, or that the real one lacks, and can choose the wrong order."], "structure": {"cell": {"a": 8.018, "c": 3.465}, "sites": [["Sc", "3f", 0.3969, 0, 0], ["Sc", "3g", 0.7499, 0, 0.5], ["Rh", "1a", 0, 0, 0], ["Al", "2d", "1/3", "2/3", 0.5]], "relaxed_in": "r²SCAN", "before_relaxation": {"source": "a calculated one from the Alexandria database", "space_group": "P-62m", "cell": {"a": 7.949, "c": 3.5}, "sites": [["Sc", "3f", 0.3909, 0, 0], ["Sc", "3g", 0.7439, 0, 0.5], ["Rh", "1a", 0, 0, 0], ["Al", "2d", "1/3", "2/3", 0.5]]}}, "values": {"formation_energy_eV_per_atom": -0.463, "energy_above_hull_meV_per_atom": 40, "cohesive_energy_eV_per_atom": 4.55, "band_gap_eV": 0.0, "states_at_fermi_level_per_eV_per_atom": 0.76, "unenhanced_sommerfeld_coefficient_mJ_per_K2_per_mol_of_atoms": 1.79, "density_g_per_cm3": 3.67, "volume_Å3_per_atom": 21.44, "magnetic_order": "ferromagnetic", "kind_of_order_is_decided_in_this_method": true, "net_moment_μB_per_formula_unit": 2.51, "dimensions_of_bonding": 3, "is_polar": false, "nearest_neighbours_Å": {"Sc–Rh": 2.65, "Sc–Al": 3.01}, "neighbours": {"Sc1": "4 Al at 3.01 Å, 1 Rh at 3.18 Å and 8 Sc (4 at 3.28, 2 at 3.32 and 2 at 3.47 Å)", "Sc2": "2 Rh at 2.65 Å (82° apart), 2 Al at 3.06 Å and 10 Sc (4 at 3.28, 2 at 3.32 and 4 at 3.47 Å)", "Rh": "9 Sc (6 at 2.65 and 3 at 3.18 Å)", "Al": "9 Sc (6 at 3.01 and 3 at 3.06 Å)"}, "shortest_distances_of_other_pairs_Å": {"Rh–Rh": 3.47, "Al–Al": 3.47}, "lowest_mixture_of_other_formulas": [{"formula": "Sc4RhAl", "space_group": "F-43m", "share_of_atoms": 0.667, "formation_energy_eV_per_atom": -0.567, "structure_is_from": "Alexandria"}, {"formula": "Sc2Al", "space_group": "P6_3/mmc", "share_of_atoms": 0.333, "formation_energy_eV_per_atom": -0.376, "structure_is_from": "the Materials Project"}], "energy_above_that_mixture_meV_per_atom": 40}, "run_times": {"relaxation_and_ground_state": ["The learned potential PET-MAD, first guess at the structure, which DFT may not use (9 atoms): 16 s on 4 vCPUs (AMD EPYC).", "r²SCAN single point, 8 runs (9 atoms): from 9 s (250 k-points, light settings) to 71 s (504 k-points, spin-polarised) on 4 vCPUs (AMD EPYC), summing to 4.4 min.", "r²SCAN single point, 5 runs (spin-polarised, light settings): from 24 s (18 atoms, 5×5×5 k-mesh) to 92 s (18 atoms, 180 k-points) on 16 vCPUs (AMD EPYC), summing to 4.8 min.", "r²SCAN relaxation, 4 runs (spin-polarised): from 24 s (9 atoms, 275 k-points, 5 steps) to 2.6 min (36 atoms, 196 k-points, 4 steps) on 16 vCPUs (AMD EPYC), summing to 7.0 min.", "r²SCAN relaxation (9 atoms, 275 k-points, 5 steps): 27 s on 4 vCPUs (AMD EPYC).", "r²SCAN single point with band energies (9 atoms, 504 k-points, bands at 118 k-points, spin-polarised): 23 s on 16 vCPUs (AMD EPYC).", "Together these used 3.6 vCPU-hours."]}}